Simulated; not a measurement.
{"formula": "Gd2CCl2", "space_group": "P-3m1", "property": "infrared spectrum", "method": {"name": "r²SCAN+rVV10, from the harmonic vibrations at Γ and the Born charges, with those charges from Berry phases, and with the electronic permittivity in HSE06", "program": "dft", "known_error": "In our tests of r²SCAN on 200 measured infrared and Raman lines of 41 crystals, half of the frequencies were within 1.6% and nine in ten within 7%, soft ones worst, but no intensity was compared with a measurement; none of those tests was on a magnet."}, "notes": ["In our tests HSE06's electronic permittivity was 5% below the measured one in MnO, and 7 to 25% below PBEsol+U's in four oxides.", "By symmetry, the optical modes are 2A1g + 2Eg, seen in Raman spectra alone; and 2A2u + 2Eu, seen in infrared spectra alone.", "Only a few kinds of bond are examined in naming a mode's motion, so it may also stretch others.", "The magnetic order has less symmetry than the atoms, and the modes are averaged over its domains, so any splitting that it causes is left out.", "The lines are at their harmonic, transverse frequencies. Stability away from Γ wasn't calculated. Intensities are areas, averaged over directions and for a mole of the formula as it's written. A relative one has the largest as 100, and is null where symmetry forbids the line. Brackets give the direction of the field that is absorbed. Only the main shares of the kinetic energy are given.", "The remaining notes are on the crystal's structure and ground state.", "r²SCAN+rVV10 can choose the wrong magnetic order, or give one to a crystal that really has none."], "caution": "The crystal's structure or ground state is in some doubt; see the notes after the results.", "structure": {"cell": {"a": 3.751, "c": 9.214}, "sites": [["Gd", "2d", "1/3", "2/3", 0.1486], ["C", "1a", 0, 0, 0], ["Cl", "2d", "1/3", "2/3", 0.6617]], "relaxed_in": "r²SCAN+rVV10", "starting_structure": "a measured one from the Crystallography Open Database"}, "values": {"infrared_active_lines": 4, "strongest_line_cm-1": 261, "its_intensity_km_per_mol": 4193, "total_intensity_km_per_mol": 6903, "highest_polar_longitudinal_frequency_cm-1": 540, "lines": [{"frequency_cm-1": 84, "symmetry": "Eg", "relative_intensity": null, "raman_active": true, "kinetic_energy": "Gd 85%, Cl 15%"}, {"frequency_cm-1": 125, "symmetry": "Eu (⊥ c)", "relative_intensity": 56, "raman_active": false, "kinetic_energy": "Cl 69%, Gd 21%"}, {"frequency_cm-1": 149, "symmetry": "A1g", "relative_intensity": null, "raman_active": true, "kinetic_energy": "Gd 68%, Cl 32%"}, {"frequency_cm-1": 156, "symmetry": "Eg", "relative_intensity": null, "raman_active": true, "kinetic_energy": "Cl 85%, Gd 15%"}, {"frequency_cm-1": 224, "symmetry": "A2u (∥ c)", "relative_intensity": 3, "raman_active": false, "kinetic_energy": "Cl 82%, Gd 18%"}, {"frequency_cm-1": 261, "symmetry": "Eu (⊥ c)", "relative_intensity": 100, "raman_active": false, "kinetic_energy": "C 87%", "motion": "stretches Gd–C"}, {"frequency_cm-1": 266, "symmetry": "A1g", "relative_intensity": null, "raman_active": true, "kinetic_energy": "Cl 68%, Gd 32%"}, {"frequency_cm-1": 511, "symmetry": "A2u (∥ c)", "relative_intensity": 6, "raman_active": false, "kinetic_energy": "C 97%", "motion": "stretches Gd–C"}]}, "ground_state": {"method": "r²SCAN+rVV10", "program": "dft", "energy_above_hull_meV_per_atom": 13, "magnetic_order": "antiferromagnetic", "kind_of_order_is_decided_in_this_method": false}, "notes_on_the_results": {"notes": ["The Born charges, as means over directions and each element's atoms, are 3.74 for Gd, −4.54 for C and −1.47 for Cl. A line's dipole needn't follow from the mean Born charges, since their principal values run from 2.02 to 4.60 for Gd and from −5.94 to −1.74 for C.", "The remaining notes are on the crystal's structure and ground state.", "The magnetic order is undecided, since the lowest states are too close to rank with confidence.", "The gap depends on the order: in r²SCAN+rVV10 and on the same k-points, another state, with a net moment of 14.0 μB per formula unit, has a gap that is 0.40 eV narrower.", "At its size, the gap in r²SCAN+rVV10 is typically 20 to 40% too narrow, by our tests, and can be under half the real one."]}, "run_times": {"this_property": ["r²SCAN+rVV10 finite-difference Γ-point phonons with their ground state (10 atoms, 120 k-points, spin-polarised): 2.8 min on 16 vCPUs (AMD EPYC).", "r²SCAN+rVV10 single point with Berry-phase polarisation, 11 runs (10 atoms, 240 k-points, spin-polarised): 17 to 51 s each on 16 vCPUs (AMD EPYC), summing to 6.0 min.", "HSE06 single point (10 atoms, 36 k-points, spin-polarised): 45 s on 16 vCPUs (AMD EPYC).", "HSE06 DFPT permittivity and Born charges with their ground state (10 atoms, 36 k-points, 384-point k-mesh for the field's response in a reduced basis, 960-point k-mesh for the sum of the electric susceptibility, 16-point k-mesh for the exact exchange in that response, spin-polarised): 89 min on 32 vCPUs (AMD EPYC).", "Together these used 50 vCPU-hours."]}}